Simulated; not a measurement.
{"defect": "interstitial O", "place": "0.1 Å into the Si from interface 4, the lower (001) face of Si under SiO₂", "stack": "Hf₀.₅Zr₀.₅O₂/SiO₂ on Si(001)", "series": ["interstitial O in a stack of Hf₀.₅Zr₀.₅O₂/SiO₂ on Si(001), by its depth at interface 3, the second interface of SiO₂ with Hf₀.₅Zr₀.₅O₂"], "model": "The clean cell has 289 atoms and is 10.9 × 10.9 Å in the plane. It repeats 16 Å of Si, 6 Å of amorphous SiO₂, 10 Å of amorphous Hf₀.₅Zr₀.₅O₂ and 6 Å of amorphous SiO₂, with no vacuum. The cell is a periodic stack of 16 Å of Si(001), at its own r²SCAN lattice in the plane, and 10 Å of amorphous Hf₀.₅Zr₀.₅O₂, of about 7.5 g/cm³, with 6 Å of amorphous SiO₂ between them on each side. The channel's two faces have 24 Si–O and 4 Si–H bonds, and 2 Si–Si between their own atoms. The film has just enough oxygen to close every shell. The learned potentials NEP89 and PET-MAD melted the film and cooled it over about 160 ps, with restraints that kept the faces' chosen bonds, the layers and a small dipole, and kept it from crystallising. It was chosen from several such quenches for a clean gap and a weak field in the channel, in r²SCAN, as HfO₂/SiO₂ on Si(001), whose elements were then changed. r²SCAN made and undid 12 defects in it, to let it settle, and relaxed its atoms and its period. A real interface has many local structures, and this is only one model.", "method": "Plane-wave PAW DFT in our DFT code, with waves that fade out about a cutoff of 510 eV and end at 561, the one k-point (¼, ¼, ¼) and 0.01 eV of Gaussian smearing. The meta-GGA r²SCAN and the screened hybrid HSE06 each relaxed all the atoms, at a fixed lattice. The learned potential PET-MAD, which knows no charge, relaxed 119 starts near this site and proposed 19 forms. Rough neutral single points, and then the relaxed states' orbitals, suggested which charges could be stable with the Fermi level between about -1.6 and 2.7 eV on HSE06's scale below. No charge past ±4 was tried, nor past ±2 in a cell that differs from the clean one only by an O atom or an added H. r²SCAN relaxed the likeliest forms, and some that were built by rule, with the charge +1, 0, −1 or −2. In each charge that it held, it also relaxed any new form among the lowest two that another learned potential found from those forms and 32 or more distortions. That search had two rounds, whose starts and forms are counted together, repeats included. The second had more and other distortions, and handed up to twice as many forms to r²SCAN. HSE06 relaxed the lowest of them and further starts, with the charge +1, 0, −1 or −2. Each charge's lowest state was then solved again, in every functional, with a free spin and a search for lower electronic states. A charge counts only if it stays at the defect. Its periodic images are removed by this study's own solution of Komsa and Pasquarello's model, with a Gaussian charge and a fitted dipole between layers of calculated permittivity, lined up at the far atoms. As a check, HSE06 relaxed each state again in a cell of twice the area, without that search. A layer's band edges are calculated apart, in the same functional on a k-mesh, and lined up by the potential at its inner atoms. They are the bulk material's, and lack a thin layer's confinement, though a monolayer's are those of the lone sheet. A crystal's have r²SCAN's shift from spin–orbit coupling, which nothing else has, and a glass's lie in the tails of its bands. No energy has vibrations or temperature.", "known_errors": "Against 10 measured levels of dangling bonds at Si and SiC under SiO₂, HSE06 was 0.58 eV off on average (28% of the gap). That failed our check, as it did no better between like cases than predicting no change. On Si its +1/0 levels were on average 0.31 eV too low (28%), and its 0/−1 levels 0.13 eV too high (12%). On SiC those of a C adatom over a second-layer C, which may not be the measured centre, were 2.01 eV too high (62%). Against 46 measured levels of main-group defects in bulk crystals, placed in the middle of such stacks' channels, HSE06 gave a value for 43, and was 0.13 eV off on average (7% of the gap). That missed our marks, but beat predicting no change between like cases. Against 24 measured levels of transition metals placed likewise, HSE06 was 0.18 eV off on average (13% of the gap). That passed our check. Against 9 measured levels in insulators, which are less surely assigned, HSE06 gave a value for 7, and was 0.54 eV off on average (8% of the insulator's calculated gap), mostly too low. That missed our marks, but beat predicting no change between like cases. Against 36 measured valence offsets at insulators, HSE06 was 0.73 eV off on average (36% of their size), mostly too low. That missed our marks, but beat predicting no change between like cases. HSE06's isotropic hyperfine couplings were a median of 22% from 9 measured ones. That missed our marks, but beat predicting no change between like cases. This stack's HSE06 barrier for holes from Si into amorphous SiO₂, as a mean over its interfaces, is 0.60 eV (13%) under the median of 4 laboratories' measurements. This stack's HSE06 barrier for electrons from the valence edge of Si into amorphous SiO₂, as a mean over its interfaces, is 0.63 eV (15%) under the median of 2 laboratories' measurements. A 4×4 k-mesh moved r²SCAN's formation energies of seven defects by up to 0.03 eV (about 1%) in a stack on Si that is 12 Å wide, and a Si vacancy's by 0.18 eV (about 5%) in one of 11 Å. The search for forms had one round unless the method says two, and it can miss a lower one, above all in a glass. After one round, a harder search put some charge over 0.1 eV lower in r²SCAN in 18 of 70 random defects, by 0.55 eV on average (19% of those formation energies) and up to 1.3. After two, a third round did so in 8 of 50 others, by 0.47 eV on average (23% of those formation energies) and up to 1.0. A state with fewer than two unpaired electrons had our DFT code's light search for lower electronic states, and its standard one lowered none of 180 such states. In 139 defects, VASP's r²SCAN levels on the same structures differed by 0.02 eV on average (0.8% of the first layer's HSE06 gap).", "notes": ["In HSE06's charge 0 and −1 the added atom has displaced one of the stack's own, which leaves O161 as the interstitial. ", "A cell of twice the area moves HSE06's energy of charge −2 by -0.67 eV, so the values aren't converged to better than that.", "In a cell of twice the area, charge −1 relaxed to other bonds, which is part of its change there.", "The defect may have further levels in its own layer's wider gap, since a charge whose orbital lies in the bands of Si can't be kept on it here.", "In charge −2 it lies 2.6 Å into the amorphous SiO₂ from interface 4, the lower (001) face of Si under SiO₂.", "At a level outside the gap of Si, one of the two charges would in time give its carrier to those bands. It stays at the defect here, since this thin cell's gap is wider or its own atoms hold it."], "conventions": "Edges, levels and orbitals count from each functional's own valence edge of Si, where that layer comes nearest to the defect. A formation energy has the Fermi level there, and exchanges atoms with O₂ molecules. Atoms keep their numbers in the clean stack. The near atoms' places count from the defect's centre, with z across the layers. Each is at its periodic image nearest that, so a bond may cross the cell's edge. An IAO charge is an atom's charge in our DFT code's intrinsic atomic orbitals. A distortion includes any shift of whole layers against each other, which so small a cell can exaggerate.", "band_edges_eV": {"HSE06": {"Si": {"valence": 0.0, "conduction": 1.13}, "amorphous Hf₀.₅Zr₀.₅O₂": {"valence": -3.29, "conduction": 2.02}, "amorphous SiO₂": {"valence": -3.81, "conduction": 3.66}}, "HISS": {"Si": {"valence": 0.0, "conduction": 1.41}, "amorphous Hf₀.₅Zr₀.₅O₂": {"valence": -3.7, "conduction": 2.41}, "amorphous SiO₂": {"valence": -4.33, "conduction": 4.21}}, "TASK": {"Si": {"valence": 0.0, "conduction": 1.0}, "amorphous Hf₀.₅Zr₀.₅O₂": {"valence": -3.05, "conduction": 1.95}, "amorphous SiO₂": {"valence": -3.6, "conduction": 4.9}}, "r²SCAN": {"Si": {"valence": 0.0, "conduction": 0.76}, "amorphous Hf₀.₅Zr₀.₅O₂": {"valence": -2.8, "conduction": 1.42}, "amorphous SiO₂": {"valence": -3.23, "conduction": 3.13}}, "G₀W₀ from HSE06, in the bulk crystal, on HSE06's scale, with no like correction to the defect's levels": {"known_error": "G₀W₀'s edges aren't shown to be better than the hybrids'. It has no vertex terms or vibrations, its gap of Si is 1.41 eV, or 26% over the 1.12 measured at room temperature, and a start from r²SCAN made seven crystals' gaps 6 to 15% narrower.", "Si": {"valence": -0.55, "conduction": 0.86}}}, "lowest held charges as the Fermi level rises through the gap of Si": {"HSE06": ["0"], "HISS": ["0"], "TASK": ["0"], "r²SCAN": ["0"]}, "charge_transition_levels": [{"charges": "0/−1", "eV": {"HSE06": 2.14, "HISS": 2.45, "TASK": 2.0, "r²SCAN": 1.8}, "against Si": {"over the conduction edge": ["HSE06", "HISS", "TASK", "r²SCAN"]}, "in_HSE06": {"both_charges_can_be_the_lowest": false, "mass_weighted_distortion_angstrom_root_u": 10.4, "note": "The two charges differ in their bonds, so the distortion and any relaxation energy include that rebonding, which may have a barrier.", "from the edges of Si, eV": {"over_valence": 2.14, "under_conduction": -1.02}, "from the edges of amorphous Hf₀.₅Zr₀.₅O₂, eV": {"over_valence": 5.43, "under_conduction": -0.12}, "from the edges of amorphous SiO₂, eV": {"over_valence": 5.96, "under_conduction": 1.51}, "eV in a cell of twice the area": 2.14}}, {"charges": "0/−2", "eV": {"HSE06": 1.98, "HISS": 2.31, "TASK": 2.02, "r²SCAN": 1.72}, "against Si": {"over the conduction edge": ["HSE06", "HISS", "TASK", "r²SCAN"]}, "in_HSE06": {"both_charges_can_be_the_lowest": true, "mass_weighted_distortion_angstrom_root_u": 20.2, "note": "The two charges differ in their bonds, so the distortion and any relaxation energy include that rebonding, which may have a barrier.", "from the edges of Si, eV": {"over_valence": 1.98, "under_conduction": -0.85}, "from the edges of amorphous Hf₀.₅Zr₀.₅O₂, eV": {"over_valence": 5.26, "under_conduction": 0.04}, "from the edges of amorphous SiO₂, eV": {"over_valence": 5.79, "under_conduction": 1.68}, "eV in a cell of twice the area": 1.65}}, {"charges": "−1/−2", "eV": {"HSE06": 1.81, "HISS": 2.17, "TASK": 2.04, "r²SCAN": 1.64}, "against Si": {"over the conduction edge": ["HSE06", "HISS", "TASK", "r²SCAN"]}, "in_HSE06": {"both_charges_can_be_the_lowest": false, "mass_weighted_distortion_angstrom_root_u": 21.8, "note": "The two charges differ in their bonds, so the distortion and any relaxation energy include that rebonding, which may have a barrier.", "from the edges of Si, eV": {"over_valence": 1.81, "under_conduction": -0.68}, "from the edges of amorphous Hf₀.₅Zr₀.₅O₂, eV": {"over_valence": 5.1, "under_conduction": 0.21}, "from the edges of amorphous SiO₂, eV": {"over_valence": 5.62, "under_conduction": 1.85}, "eV in a cell of twice the area": 1.16}}], "U = E(q+1) + E(q−1) − 2E(q), in eV, by q": {"−1": {"HSE06": -0.34, "HISS": -0.29, "TASK": 0.04, "r²SCAN": -0.16}}, "charge_states": [{"charge": "0", "formation_energy_eV": {"HSE06": -4.17, "HISS": -4.51, "r²SCAN": -4.38}, "in_HSE06": {"net_spin_moment_mu_B": 0, "atoms": [{"atom": "O290", "bonds_angstrom": {"Si131": 1.601, "Si185": 1.626}, "bond_angles_degrees": [167.7], "iao_charge": -0.92}, {"atom": "Si5", "bonds_angstrom": {"O115": 1.629, "O161": 1.639, "Si14": 2.322, "Si13": 2.349}, "bond_angles_degrees": [106.7, 106.7, 107.4, 108.6, 112.2, 114.9], "iao_charge": 1.07, "iao_charge_in_the_clean_stack": 0.59}, {"atom": "Si6", "bonds_angstrom": {"H116": 1.48, "O161": 1.649, "Si16": 2.311, "Si9": 2.319}, "bond_angles_degrees": [106.1, 108.2, 109.2, 110.2, 111.1, 111.8], "iao_charge": 0.68, "iao_charge_in_the_clean_stack": 0.07}, {"atom": "Si131", "bonds_angstrom": {"O290": 1.601, "O213": 1.613, "O276": 1.659, "O258": 1.679}, "bond_angles_degrees": [103.5, 105.5, 106.2, 111.0, 114.6, 115.0], "iao_charge": 1.84, "iao_charge_in_the_clean_stack": 1.83}, {"atom": "O161", "bonds_angstrom": {"Si5": 1.639, "Si6": 1.649}, "bond_angles_degrees": [144.7], "iao_charge": -0.9, "iao_charge_in_the_clean_stack": -0.93}, {"atom": "Si185", "bonds_angstrom": {"O115": 1.611, "O199": 1.614, "O290": 1.626, "O152": 1.642}, "bond_angles_degrees": [104.8, 105.2, 108.3, 108.6, 114.1, 115.5], "iao_charge": 1.83, "iao_charge_in_the_clean_stack": 1.83}], "new_bonds_angstrom": {"Si5–O161": 1.64, "Si6–O161": 1.65, "Si131–O290": 1.6, "Si185–O290": 1.63}, "broken_bonds_angstrom": {"Si5–Si6": 3.13, "Si131–O161": 3.34, "O161–Si185": 3.35}, "largest_move_of_a_host_atom_angstrom": {"within 5 Å": 2.83, "beyond": 0.15}, "included_correction_for_periodic_images_eV": 0.0, "near_atoms_angstrom": {"O290": [0.0, 0.0, 0.0], "Si131": [1.19, 0.97, -0.45], "Si185": [-1.02, -1.23, 0.3], "O213": [0.82, 2.42, 0.16], "O199": [-0.59, -2.4, -0.73], "O258": [1.02, 1.18, -2.11], "O115": [-0.76, -1.76, 1.8], "O276": [2.72, 0.43, -0.07], "O152": [-2.62, -0.85, 0.26], "O210": [-0.96, -0.7, -2.61], "O161": [0.87, 0.06, 2.75], "Si211": [-0.38, -2.17, -2.33], "Si5": [-0.23, -1.08, 3.18], "Si257": [-0.27, 3.63, 0.3], "Si228": [-3.67, 0.4, 0.14], "O209": [-3.35, 0.92, -1.38], "O112": [-3.29, 1.4, 1.37], "H116": [2.6, 1.85, 2.16], "Si6": [1.92, 1.21, 3.31], "Si13": [-1.94, 0.04, 4.34], "Si14": [0.87, -2.73, 4.4], "Si16": [0.72, 2.73, 4.57], "Si9": [3.46, 0.07, 4.62]}}, "change of HSE06's formation energy in a cell of twice the area, eV": -0.02, "higher_forms_without_the_electronic_search": {"r²SCAN": [{"eV_higher": 1.03, "net_spin_moment_mu_B": 0, "new_bonds_angstrom": {"Si5–O161": 1.62, "Si13–O115": 1.63, "Si131–O290": 1.6, "Si185–O290": 1.63}, "broken_bonds_angstrom": {"Si5–Si13": 3.07, "O115–Si185": 3.41, "Si131–O161": 3.84}}, {"eV_higher": 4.06, "net_spin_moment_mu_B": 0, "new_bonds_angstrom": {"Si5–O161": 1.62, "Si131–O290": 1.71, "Si185–O290": 1.61}, "broken_bonds_angstrom": {"Si5–Si13": 3.48, "O161–Si185": 2.7}}, {"eV_higher": 5.7, "net_spin_moment_mu_B": 0, "new_bonds_angstrom": {"O223–O290": 1.47, "Si257–O290": 1.65}, "broken_bonds_angstrom": {"O223–Si257": 2.66}}]}}, {"charge": "−1", "formation_energy_eV": {"HSE06": -2.03, "HISS": -2.06, "r²SCAN": -2.57}, "in_HSE06": {"net_spin_moment_mu_B": 1, "atoms": [{"atom": "O290", "bonds_angstrom": {"Si131": 1.609, "Si185": 1.617}, "bond_angles_degrees": [151.5], "iao_charge": -0.92}, {"atom": "Si5", "bonds_angstrom": {"O115": 1.628, "Si14": 2.275, "Si13": 2.298}, "bond_angles_degrees": [110.3, 118.8, 121.2], "iao_charge": 0.55, "iao_charge_in_the_clean_stack": 0.59}, {"atom": "Si6", "bonds_angstrom": {"H116": 1.488, "O161": 1.642, "Si16": 2.299, "Si9": 2.317}, "bond_angles_degrees": [106.6, 108.4, 108.5, 108.9, 112.0, 112.3], "iao_charge": 0.66, "iao_charge_in_the_clean_stack": 0.07}, {"atom": "Si131", "bonds_angstrom": {"O290": 1.609, "O213": 1.619, "O161": 1.626, "O276": 1.657}, "bond_angles_degrees": [102.7, 104.0, 105.6, 108.9, 116.4, 118.1], "iao_charge": 1.83, "iao_charge_in_the_clean_stack": 1.83}, {"atom": "O258", "bonds_angstrom": {"Si222": 1.584, "Zr250": 2.027}, "bond_angles_degrees": [102.9], "iao_charge": -0.86, "iao_charge_in_the_clean_stack": -0.9}, {"atom": "O161", "bonds_angstrom": {"Si131": 1.626, "Si6": 1.642}, "bond_angles_degrees": [131.8], "iao_charge": -0.92, "iao_charge_in_the_clean_stack": -0.93}, {"atom": "Si185", "bonds_angstrom": {"O199": 1.607, "O290": 1.617, "O115": 1.621, "O152": 1.639}, "bond_angles_degrees": [104.6, 105.6, 108.1, 108.8, 113.6, 116.0], "iao_charge": 1.83, "iao_charge_in_the_clean_stack": 1.83}], "new_bonds_angstrom": {"Si6–O161": 1.64, "Si131–O290": 1.61, "O165–Zr274": 2.4, "Si185–O290": 1.62}, "broken_bonds_angstrom": {"Si5–Si6": 3.79, "Si131–O258": 3.15, "O161–Si185": 3.54}, "largest_move_of_a_host_atom_angstrom": {"within 5 Å": 2.52, "beyond": 0.5}, "hirshfeld_spins": {"Si5": 0.46}, "hyperfine_couplings_MHz": [{"atom": "Si5", "isotope": "Si-29", "isotropic": -276.9, "principal_values": [-400.2, -216.6, -214.0]}, {"atom": "Si18", "isotope": "Si-29", "isotropic": -69.0, "principal_values": [-77.4, -65.9, -63.7]}, {"atom": "Si23", "isotope": "Si-29", "isotropic": -61.9, "principal_values": [-69.6, -59.1, -57.0]}, {"atom": "O115", "isotope": "O-17", "isotropic": -6.6, "principal_values": [-24.0, 1.8, 2.4]}], "localised_orbitals": [{"eV": 0.27, "spin": "up", "filling": 1.0, "share_on_the_near_atoms": 0.53, "largest_shares": {"Si5": 0.41, "Si13": 0.06}}], "included_correction_for_periodic_images_eV": -0.09, "near_atoms_angstrom": {"O290": [0.1, -0.07, 0.05], "Si185": [-0.96, -1.27, 0.29], "Si131": [1.33, 0.85, 0.52], "O213": [0.91, 2.37, 0.15], "O199": [-0.57, -2.41, -0.77], "O161": [1.35, 0.69, 2.14], "O115": [-0.71, -1.85, 1.79], "O152": [-2.54, -0.85, 0.27], "O276": [2.86, 0.39, 0.09], "O258": [0.72, 1.27, -2.54], "O210": [-1.08, -0.73, -2.69], "Si211": [-0.41, -2.15, -2.39], "Si5": [-0.39, -1.3, 3.29], "Si257": [-0.21, 3.55, 0.25], "Si228": [-3.61, 0.38, 0.13], "O209": [-3.34, 0.93, -1.39], "O112": [-3.26, 1.37, 1.39], "Zr250": [-0.82, 0.9, -3.8], "Si6": [2.19, 1.47, 3.31], "Si222": [1.71, 2.14, -3.43], "H116": [3.15, 2.4, 2.65], "Si13": [-1.96, -0.02, 4.36], "Si14": [0.87, -2.82, 4.42], "Si16": [0.73, 2.7, 4.59], "Si9": [3.46, 0.01, 4.58]}}, "change of HSE06's formation energy in a cell of twice the area, eV": -0.02}, {"charge": "−2", "formation_energy_eV": {"HSE06": -0.22, "HISS": 0.11, "r²SCAN": -0.93}, "in_HSE06": {"net_spin_moment_mu_B": 0, "atoms": [{"atom": "O290", "bonds_angstrom": {"Si228": 1.564, "Si257": 1.756}, "bond_angles_degrees": [145.5], "iao_charge": -0.95}, {"atom": "O159", "bonds_angstrom": {"Zr148": 1.896, "Zr250": 1.969}, "bond_angles_degrees": [119.0], "iao_charge": -0.67, "iao_charge_in_the_clean_stack": -0.85}, {"atom": "Si181", "bonds_angstrom": {"O209": 1.598, "O235": 1.609, "O194": 1.625, "O267": 1.629}, "bond_angles_degrees": [100.4, 103.1, 103.8, 114.2, 116.6, 118.9], "iao_charge": 1.79, "iao_charge_in_the_clean_stack": 1.77}, {"atom": "O194", "bonds_angstrom": {"Si243": 1.609, "Si181": 1.625}, "bond_angles_degrees": [127.9], "iao_charge": -0.93, "iao_charge_in_the_clean_stack": -0.92}, {"atom": "Si228", "bonds_angstrom": {"O290": 1.564, "O112": 1.626, "O152": 1.628, "O209": 1.629}, "bond_angles_degrees": [105.2, 108.9, 109.3, 109.4, 110.7, 113.3], "iao_charge": 1.8, "iao_charge_in_the_clean_stack": 1.82}], "new_bonds_angstrom": {"Si181–O194": 1.63, "Si228–O290": 1.56, "Si257–O290": 1.76}, "broken_bonds_angstrom": {"O159–Si181": 3.43, "O194–Si228": 3.23}, "largest_move_of_a_host_atom_angstrom": {"within 5 Å": 1.42, "beyond": 0.46}, "localised_orbitals": [{"eV": -2.3, "spin": "both", "filling": 1.0, "share_on_the_near_atoms": 0.75, "largest_shares": {"O290": 0.28, "O223": 0.27, "O177": 0.07, "O213": 0.04}}], "included_correction_for_periodic_images_eV": -0.09, "near_atoms_angstrom": {"O161": [0.59, -0.15, 0.09], "Si185": [-0.54, -1.24, 0.39], "Si131": [1.32, 1.13, -0.54], "O152": [-2.01, -0.57, 0.45], "O290": [-1.07, 1.85, 0.08], "O199": [-0.35, -2.44, -0.66], "Si228": [-2.37, 1.0, 0.27], "O115": [-0.28, -1.77, 1.9], "O210": [-0.83, -0.63, -2.44], "O258": [1.01, 1.28, -2.18], "O213": [1.12, 2.6, 0.06], "O276": [2.86, 0.64, -0.29], "Si211": [-0.3, -2.13, -2.27], "Si257": [-0.36, 3.45, 0.2], "Si5": [-0.06, -1.01, 3.33], "O209": [-3.27, 1.09, -1.08], "O112": [-3.16, 1.53, 1.6], "Zr250": [-0.97, 0.8, -3.81], "Si243": [3.99, -0.44, 0.11], "Si181": [-4.64, 0.38, -1.52], "O159": [-2.62, -0.18, -4.24], "O267": [-4.6, -1.18, -2.0], "O194": [5.38, 0.32, -0.15], "O235": [-5.35, 1.06, -2.8], "Zr148": [-3.08, -0.44, -6.06]}}, "change of HSE06's formation energy in a cell of twice the area, eV": -0.67, "higher_forms_without_the_electronic_search": {"r²SCAN": [{"eV_higher": 0.04, "net_spin_moment_mu_B": 0, "new_bonds_angstrom": {"Si131–O290": 1.77, "Si181–O194": 1.62, "Si228–O290": 1.58}, "broken_bonds_angstrom": {"O159–Si181": 3.4, "O194–Si228": 3.5}}, {"eV_higher": 1.49, "net_spin_moment_mu_B": 0, "new_bonds_angstrom": {"Si131–O290": 1.81, "O165–Zr274": 2.26, "Si185–O290": 1.89, "Zr250–O290": 2.23}, "broken_bonds_angstrom": {"Zr136–O165": 3.04}}, {"eV_higher": 1.63, "net_spin_moment_mu_B": 0, "new_bonds_angstrom": {"Hf126–O267": 2.64, "Si185–O290": 1.66, "Si228–O290": 1.75}}]}}], "to_add_to_HSE06's_formation_energies_eV": {"with O from amorphous SiO₂ that is in equilibrium with the element Si": 4.29}, "charges_tried_and_not_held": {"HSE06": {"+1": "a hole lay in the stack's own filled states, wholly or in part"}, "r²SCAN": {"+1": "a hole lay in the stack's own filled states, wholly or in part"}}, "agreement_of_the_functionals": {"formation_energies_of_one_sign": "2 of 3"}, "run_times": ["r²SCAN relaxation in our DFT code (289 atoms): 153 s on 16 vCPUs (AMD EPYC).", "search of the defect's forms with the learned potential PET-MAD, 2 runs (290 atoms): 919 to 1,068 s each on 16 vCPUs (AMD EPYC).", "r²SCAN single point with a search for lower states in our DFT code (289 atoms): 189 s on 32 vCPUs (AMD EPYC).", "r²SCAN rough single points on the proposed forms in our DFT code, 5 runs (290 atoms): 182 to 294 s each on 16 vCPUs (AMD EPYC 9755, Intel Xeon 6975P-C, Intel Xeon Platinum 8488C).", "r²SCAN relaxation in our DFT code, 22 runs (289 to 290 atoms): 14 to 42 s each on one H100.", "relaxations with a learned potential, and not DFT, 4 runs (290 atoms): 9 to 18 s each on one shared H100.", "r²SCAN single point with a search for lower states in our DFT code, 5 runs (290 atoms): 18 to 82 s each on one H100.", "HSE06 relaxation in our DFT code (289 atoms): 484 s on 32 vCPUs (AMD EPYC).", "HSE06 single point with a search for lower states in our DFT code (289 atoms): 1,316 s on 32 vCPUs (AMD EPYC).", "HSE06 relaxation in our DFT code, 7 runs (290 to 579 atoms): 22 to 162 s each on one H100.", "HSE06 single point with a search for lower states in our DFT code, 4 runs (290 atoms): 62 to 72 s each on one H100.", "HISS single point with a search for lower states in our DFT code, 3 runs (290 atoms): 75 to 111 s each on one H100.", "HISS single point with a search for lower states in our DFT code (289 atoms): 1,552 s on 32 vCPUs (AMD EPYC).", "TASK single point with a search for lower states in our DFT code, 3 runs (290 atoms): 20 to 22 s each on one H100.", "TASK single point with a search for lower states in our DFT code (289 atoms): 173 s on 32 vCPUs (AMD EPYC).", "HSE06 relaxation in our DFT code (578 atoms): 70 s on one H200."]}